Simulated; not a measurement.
{"formula": "Ti4Rh5Zn", "space_group": "P4/mmm", "property": "optical response and colour of a metal", "method": {"name": "r²SCAN", "program": "dft", "known_error": "In our tests on 21 metals, its reflectance near 633 nm missed the measured one by 4 percentage points in the median, but by 19 to 28 in copper, TiN and AuAl₂, and in an earlier test by 38 in VN."}, "notes": ["The spectrum is that of independent particles, without local fields or spin–orbit coupling. The free electrons' damping isn't calculated, but taken as 0.1 eV. The transitions between bands are smeared by 0.1 eV, and their lifetimes, which would smooth peaks and dips, are left out.", "A reflectance is a flat surface's at normal incidence, and the colour is that of its mirror reflection in daylight. They and ε are means over polarisations. The film is free-standing and has that mean ε, and the sunlight is AM1.5G. The sphere is far smaller than the wavelength, and a value for a range is a mean over photon energy. The dip is the lowest clear local minimum from 390 to 750 nm, and its place is only rough.", "The lowest plasmon is taken as the first energy at which ε₁ rises through zero with an ε₂ under 2, or under 5 if that zero is sharp. The strongest peak of energy loss can lie far higher. Over 8 eV ε₁ often grazes zero, so the plasmon can be many eV wide, and another zero could have counted. Its energy hasn't been tested against measurement."], "values": {"unscreened_plasma_energy_of_free_electrons_eV": 4.21, "least_unscreened_plasma_energy_over_polarisations_eV": 1.49, "polarisation_of_plasmon_and_onset": "across c", "lowest_plasmon_eV": 11.54, "interband_onset_eV": null, "reflectance_percent": {"450 nm": 50, "550 nm": 46, "633 nm": 44, "650 nm": 44}, "permittivity_at_633_nm": {"ε1": 8.3, "ε2": 15}, "dip_in_reflectance": {"wavelength_nm": 620, "reflectance_percent": 44}, "interband_ε2": {"0.5 eV": 66, "0.75 eV": 38, "1 eV": 26, "1.25 eV": 21, "1.5 eV": 18, "2 eV": 15, "3 eV": 22, "5 eV": 12}, "colour_CIELAB": {"L*": 73, "a*": -1, "b*": -4, "C*": 4}, "sunlight_absorbed_by_an_opaque_piece_percent": 46, "daylight_through_a_10_nm_film_percent": 25, "width_of_hyperbolic_range_eV": 0.0, "absorption_of_a_small_sphere_in_water_um2_per_um3": {"400 to 700 nm": 9.1, "700 to 1350 nm": 6.9}, "mean_interband_ε2_from_800_to_2500_nm": 31}, "structure": {"cell": {"a": 3.125, "c": 14.801}, "sites": [["Ti", "2g", 0, 0, 0.1007], ["Ti", "2g", 0, 0, 0.3072], ["Rh", "1c", 0.5, 0.5, 0], ["Rh", "2h", 0.5, 0.5, 0.2022], ["Rh", "2h", 0.5, 0.5, 0.3999], ["Zn", "1b", 0, 0, 0.5]], "relaxed_in": "r²SCAN", "starting_structure": "a calculated one from the Alexandria database"}, "ground_state": {"method": "r²SCAN", "program": "dft", "energy_above_hull_meV_per_atom": 38, "magnetic_order": "none"}, "notes_on_the_results": {"notes": ["The free electrons' plasma energy is 4.21 eV (5.0 across c and 1.5 along c). The plasmon is given for light polarised across c, where the crystal conducts best. That polarisation's ε₁ first rises through zero at 1.47 eV, but with an ε₂ of 15 that is too damped to count as a plasmon. The lowest zero that is sharp, or has little loss, is the plasmon at 11.54 eV.", "Up to 8 eV, the mean ε₂ of the transitions between bands has a local peak of 26 at 3.4 eV. For light polarised across c, the ε₂ of the transitions between bands is already over 1 at 0.3 eV, the lowest energy that is looked at, so no onset is given. A clear window, in which it stays under 1 just above the plasmon, is looked for only where the plasmon lies under 5 eV.", "At 633 nm, depending on the polarisation, it reflects 41% across c and 48% along c, a contrast of 7 points.", "Between 0.5 and 5 eV, a small sphere of it in water absorbs with its most prominent peak at 1.68 eV, where its cross-section for each volume is 9.3 μm² per μm³ and ε is 3.9 + 13i for the polarisation that absorbs most. By 5 eV that cross-section has risen further, to 40. The sphere's plasmon needs ε₁ near −3.5 and a small ε₂.", "From 1.11 eV to 1.46 eV, ε₁ is negative for one polarisation and positive for another, and that is the widest of several such stretches. But to count as hyperbolic it has to be larger in size than ε₂ in both, and no such range is 0.05 eV wide. Within that stretch it comes nearest at 1.39 eV, where ε is −2.0 + 16i across c and 3.1 + 27i along c."]}, "run_times": {"this_property": ["r²SCAN single point with independent-particle optics (10 atoms, 392 k-points, 168 bands, k·p interpolation between the k-points): 84 s on 4 vCPUs (AMD EPYC)."]}}